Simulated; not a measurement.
{"title": "The residual resistivity of Rh (fcc) with Zr on sites of Rh, 12.0 for each 100 of all its sites", "composition, at.%": {"Rh": 88.0, "Zr": 12.0}, "the perfect crystal": "Rh (fcc), Fm-3m (225)", "series": ["The residual resistivity of Rh (fcc) with Zr on sites of Rh", "The residual resistivity of Rh (fcc) with defects, about 12 for each 100 of all the crystal's sites", "The residual resistivity of metals with Zr on sites of the host, about 12 for each 100 of all the crystal's sites"], "method": "The Kubo–Greenwood formula, summed by our own script on the levels and velocities of plane-wave PAW DFT in VASP 6.6.1, in r²SCAN, PBEsol and LDA, all on structures that PBEsol relaxed at 400 eV on 2×2×2 k-points. Each method has one self-consistent run on each cell, on 8 other inequivalent k-points, at 400 eV, with a Gaussian smearing of 0.1 eV and the PBE PAW datasets Zr_sv and Rh. The runs have no spin, and no moments were tried. A periodic cell conducts perfectly by itself, so each one's conductivity, as a mean over directions, was summed with an added scattering rate η of 0.1 to 0.5 eV (a Lorentzian's half width), and fitted to 1/(ρ + aη) + cη. The result is the cells' mean ρ, and the extrapolation is our own. The atoms are at rest, so it leaves out phonons, as well as grain boundaries, surfaces, spin–orbit coupling and localisation beyond the cell.", "structures found by": "Three supercells of different shapes each had 208 Rh sites. In each, 25 random Rh atoms were replaced by Zr. Each cell was shaken and relaxed on the learned potential PET-MAD, and PBEsol then relaxed its atoms and its cell. The disorder is frozen in, and wasn't annealed. We didn't calculate whether the crystal would hold so much, or would hold it in this form, so a real film may instead have other defects, clusters or a second phase.", "our tests": "We compared about 680 of our results with about 3 defects for each 100 sites, in PBEsol, with the dilute limit by another method and program, which they needn't match exactly. In hosts with ample carriers, about 530 defects with no spin gave a median of 0.99 times that limit, with four fifths between 0.78 and 1.22 times, and all between 0.3 and 2.5. Another 70 weak scatterers, whose limit is under 5 µΩ·cm, gave 0.8 to 2.3 times, and 34 that were run with spin 0.2 to 1.9. In semimetals and other hosts with few carriers, 46 gave 0.1 to 3.3 times. That leaves out the cases that we call unresolved and ten whose guests lay in another place, and no larger amount was compared. The functionals share these errors, so their spread is no bound on them.", "lab check": "This method narrowly passed its lab check on crystals. r²SCAN (or PBEsol, for three with moments) was off by a factor of 1.32 on average, where our limit for passing is 1.35, against the measured residual resistivities of 21 crystals with 2 to 26% of vacancies or solutes. It gave 0.6 to 1.3 times the measured value, but 3.5 times for one nitride whose perfect crystal is unstable. It put in the right order all ten pairs that differ only in amount, and whose measured values differ by over 20%. None had interstitials or exchanged atoms, and none was of NiAl, TiN, Ru, Mo, Rh or Ir.", "results": {"r²SCAN": {"the residual resistivity, in µΩ·cm": 39.4, "the same from each cell alone, µΩ·cm": [40.7, 39.1, 38.5], "the same from η of 0.2 to 0.6 eV, µΩ·cm": 39.8, "the same for the perfect crystal, which should give zero, µΩ·cm": 0.3, "states at the Fermi level, per eV and atom": 1.0, "the perfect crystal's states there": 1.1}, "PBEsol": {"the residual resistivity, in µΩ·cm": 38.3, "the same from each cell alone, µΩ·cm": [39.5, 38.6, 37.0], "the same from η of 0.2 to 0.6 eV, µΩ·cm": 38.7, "the same for the perfect crystal, which should give zero, µΩ·cm": 0.3, "states at the Fermi level, per eV and atom": 1.1, "the perfect crystal's states there": 1.2}, "LDA": {"the residual resistivity, in µΩ·cm": 38.2, "the same from each cell alone, µΩ·cm": [39.2, 38.3, 37.0], "the same from η of 0.2 to 0.6 eV, µΩ·cm": 38.5, "the same for the perfect crystal, which should give zero, µΩ·cm": 0.3, "states at the Fermi level, per eV and atom": 1.1, "the perfect crystal's states there": 1.2}}, "the methods' range, as % of their mean": 3, "the resistivity over the number of defects for each 100 of all the sites, µΩ·cm": {"r²SCAN": 3.3, "PBEsol": 3.2, "LDA": 3.2}, "each element's rough share of the states at the Fermi level within the atoms' spheres, in r²SCAN, %": {"Rh": 97, "Zr": 3}, "the relaxed cells, in PBEsol": {"density, g/cm³": 11.8, "the perfect crystal's density, g/cm³": 12.7, "swelling over the perfect crystal with as many sites, % by volume (unsure by 0.5 points or more)": 5.8, "the largest principal strain of any cell against the perfect crystal, at equal volumes, % (unsure by up to 2 points)": 0.2, "rms move of the atoms from their sites, Å": 0.09, "shortest and typical distance from an atom of the first element to the nearest of the second, Å": {"Zr–Zr": [2.83, 3.01], "Zr–Rh": [2.54, 2.64], "Rh–Rh": [2.58, 2.65]}}, "the first cell": {"vectors, Å": [[3.847, -9.631, 9.614], [3.846, -7.704, -11.536], [13.455, 5.774, 0.0]], "atoms, Å": [["Zr", 15.4, -13.59, -2.04], ["Zr", 19.23, -9.64, -1.92], ["Zr", 15.37, -11.36, -0.01], ["Zr", 7.79, -5.88, -9.6], ["Zr", 5.76, -9.69, -7.97], ["Zr", 11.55, -3.96, -7.62], ["Zr", 5.77, -11.61, -5.67], ["Zr", 15.36, -5.78, -1.91], ["Zr", 9.54, -13.36, 0.03], ["Zr", 5.73, -7.83, -5.81], ["Zr", 7.7, -9.62, -1.94], ["Zr", 13.49, -9.66, 3.84], ["Zr", 5.8, -5.77, -3.86], ["Zr", 9.67, -4.02, -2.01], ["Zr", 17.3, -3.82, 5.76], ["Zr", 1.93, -3.86, -5.78], ["Zr", 5.66, -3.86, -1.77], ["Zr", 7.57, -1.75, -2.04], ["Zr", 9.78, 0.2, -2.04], ["Zr", 3.83, -7.7, 0.02], ["Zr", 9.71, -1.92, 0.22], ["Zr", 9.43, -7.83, 5.76], ["Zr", 11.52, -5.78, 5.84], ["Zr", 13.62, -3.73, 5.8], ["Zr", 11.49, 3.86, 0.0], ["Rh", 17.21, -3.87, -9.64], ["Rh", 17.27, -5.83, -7.69], ["Rh", 17.24, -7.71, -5.76], ["Rh", 15.34, -11.46, -3.83], ["Rh", 17.24, -9.56, -3.84], ["Rh", 19.22, -7.7, -3.84], ["Rh", 17.23, -11.53, -1.98], ["Rh", 11.51, -5.81, -9.59], ["Rh", 13.45, -3.86, -9.56], ["Rh", 15.31, -1.95, -9.61], ["Rh", 9.6, -9.65, -7.67], ["Rh", 11.54, -7.73, -7.69], ["Rh", 13.49, -5.81, -7.66], ["Rh", 15.38, -3.89, -7.67], ["Rh", 9.61, -11.56, -5.76], ["Rh", 11.54, -9.61, -5.81], ["Rh", 13.43, -7.71, -5.76], ["Rh", 15.36, -5.84, -5.76], ["Rh", 17.2, -3.88, -5.8], ["Rh", 9.65, -13.44, -3.82], ["Rh", 11.53, -11.5, -3.9], ["Rh", 13.44, -9.63, -3.86], ["Rh", 15.34, -7.7, -3.91], ["Rh", 17.27, -5.8, -3.86], ["Rh", 9.57, -15.34, -1.92], ["Rh", 11.53, -13.49, -1.92], ["Rh", 13.39, -11.5, -1.93], ["Rh", 15.37, -9.53, -1.93], ["Rh", 17.28, -7.69, -1.9], ["Rh", 17.34, -9.57, 0.02], ["Rh", 19.28, -7.65, 0.03], ["Rh", 5.72, -7.65, -9.63], ["Rh", 9.59, -3.8, -9.64], ["Rh", 7.73, -7.79, -7.65], ["Rh", 9.66, -5.82, -7.66], ["Rh", 13.5, -1.92, -7.68], ["Rh", 15.36, 0.04, -7.74], ["Rh", 7.75, -9.68, -5.74], ["Rh", 9.64, -7.74, -5.79], ["Rh", 11.55, -5.85, -5.74], ["Rh", 13.55, -3.89, -5.77], ["Rh", 15.39, -1.87, -5.77], ["Rh", 7.76, -11.58, -3.85], ["Rh", 9.67, -9.62, -3.88], ["Rh", 11.55, -7.73, -3.8], ["Rh", 13.43, -5.8, -3.87], ["Rh", 15.37, -3.86, -3.82], ["Rh", 7.7, -13.38, -1.94], ["Rh", 9.71, -11.51, -1.95], ["Rh", 11.49, -9.61, -1.91], ["Rh", 13.45, -7.75, -1.93], ["Rh", 17.32, -3.85, -1.94], ["Rh", 7.7, -15.44, 0.03], ["Rh", 11.59, -11.52, -0.01], ["Rh", 13.42, -9.56, 0.04], ["Rh", 15.34, -7.72, 0.01], ["Rh", 17.32, -5.76, 0.03], ["Rh", 13.39, -11.58, 1.92], ["Rh", 15.41, -9.61, 1.98], ["Rh", 17.3, -7.68, 1.88], ["Rh", 3.77, -7.71, -7.71], ["Rh", 5.77, -5.8, -7.67], ["Rh", 7.72, -3.86, -7.64], ["Rh", 7.71, -5.78, -5.84], ["Rh", 9.66, -3.83, -5.74], ["Rh", 11.61, -1.96, -5.77], ["Rh", 13.47, -0.02, -5.81], ["Rh", 5.7, -9.62, -3.81], ["Rh", 7.78, -7.7, -3.91], ["Rh", 9.61, -5.82, -3.91], ["Rh", 11.59, -3.86, -3.9], ["Rh", 13.49, -1.96, -3.9], ["Rh", 15.37, -0.04, -3.82], ["Rh", 5.72, -11.58, -1.92], ["Rh", 9.66, -7.69, -1.9], ["Rh", 11.61, -5.8, -1.92], ["Rh", 13.43, -3.88, -1.93], ["Rh", 15.31, -2.02, -1.9], ["Rh", 7.66, -11.53, 0.02], ["Rh", 9.6, -9.63, 0.01], ["Rh", 11.51, -7.67, 0.02], ["Rh", 13.43, -5.81, 0.01], ["Rh", 15.33, -3.87, 0.07], ["Rh", 7.67, -13.49, 1.95], ["Rh", 9.62, -11.52, 1.92], ["Rh", 11.53, -9.61, 1.91], ["Rh", 13.48, -7.69, 1.9], ["Rh", 15.41, -5.79, 1.88], ["Rh", 17.29, -3.87, 1.95], ["Rh", 15.44, -7.65, 3.85], ["Rh", 17.29, -5.78, 3.83], ["Rh", 3.83, -5.81, -5.76], ["Rh", 5.72, -3.86, -5.83], ["Rh", 7.64, -1.93, -5.74], ["Rh", 3.8, -7.72, -3.79], ["Rh", 7.66, -3.83, -3.91], ["Rh", 9.65, -1.98, -3.83], ["Rh", 11.68, -0.03, -3.87], ["Rh", 13.5, 1.93, -3.83], ["Rh", 5.76, -7.68, -1.92], ["Rh", 7.68, -5.86, -1.87], ["Rh", 11.55, -1.91, -1.91], ["Rh", 13.5, -0.01, -1.9], ["Rh", 5.73, -9.63, 0.04], ["Rh", 7.67, -7.69, 0.03], ["Rh", 9.64, -5.79, 0.06], ["Rh", 11.59, -3.89, 0.03], ["Rh", 13.46, -1.95, 0.01], ["Rh", 15.33, -0.07, -0.01], ["Rh", 5.79, -11.49, 1.94], ["Rh", 7.72, -9.61, 1.89], ["Rh", 9.6, -7.71, 1.95], ["Rh", 11.51, -5.77, 1.96], ["Rh", 13.44, -3.87, 1.94], ["Rh", 15.35, -1.92, 1.95], ["Rh", 7.67, -11.52, 3.81], ["Rh", 9.61, -9.59, 3.78], ["Rh", 11.5, -7.63, 3.76], ["Rh", 13.48, -5.75, 3.79], ["Rh", 15.37, -3.82, 3.75], ["Rh", 13.48, -7.67, 5.68], ["Rh", 15.42, -5.84, 5.74], ["Rh", 3.86, -3.82, -3.84], ["Rh", 5.72, -1.91, -3.89], ["Rh", 7.68, 0.02, -3.98], ["Rh", 3.76, -5.76, -1.94], ["Rh", 11.64, 1.94, -1.94], ["Rh", 13.54, 3.85, -1.9], ["Rh", 5.8, -5.82, 0.05], ["Rh", 7.74, -3.85, 0.02], ["Rh", 11.63, 0.0, 0.04], ["Rh", 13.49, 1.93, 0.02], ["Rh", 5.76, -7.73, 1.94], ["Rh", 7.67, -5.78, 1.94], ["Rh", 9.62, -3.88, 1.95], ["Rh", 11.62, -1.92, 1.96], ["Rh", 13.48, 0.0, 1.94], ["Rh", 5.78, -9.64, 3.8], ["Rh", 7.67, -7.7, 3.82], ["Rh", 9.6, -5.78, 3.87], ["Rh", 11.54, -3.85, 3.83], ["Rh", 13.47, -1.9, 3.89], ["Rh", 15.39, 0.0, 3.84], ["Rh", 5.76, -11.56, 5.79], ["Rh", 7.6, -9.67, 5.77], ["Rh", 15.42, -1.8, 5.78], ["Rh", 11.47, -7.84, 7.7], ["Rh", 13.52, -5.84, 7.65], ["Rh", 15.45, -3.84, 7.69], ["Rh", 1.92, -3.87, -1.92], ["Rh", 3.79, -1.94, -1.92], ["Rh", 5.63, -0.02, -1.86], ["Rh", 3.77, -3.89, 0.06], ["Rh", 5.8, -1.97, 0.03], ["Rh", 7.69, -0.04, 0.04], ["Rh", 9.63, 1.82, 0.11], ["Rh", 3.84, -5.74, 1.93], ["Rh", 5.77, -3.87, 1.91], ["Rh", 7.68, -1.97, 1.96], ["Rh", 9.61, 0.01, 1.99], ["Rh", 11.54, 1.86, 1.95], ["Rh", 3.87, -7.66, 3.81], ["Rh", 5.8, -5.8, 3.82], ["Rh", 7.68, -3.87, 3.82], ["Rh", 9.6, -1.94, 3.83], ["Rh", 11.53, -0.09, 3.87], ["Rh", 5.83, -7.7, 5.75], ["Rh", 7.68, -5.7, 5.74], ["Rh", 9.58, -3.84, 5.75], ["Rh", 11.47, -1.96, 5.72], ["Rh", 5.76, -9.6, 7.73], ["Rh", 7.62, -7.66, 7.75], ["Rh", 9.52, -5.73, 7.66], ["Rh", 1.93, -1.95, 0.03], ["Rh", 3.81, -0.05, 0.02], ["Rh", 5.71, 1.91, -0.07], ["Rh", 1.89, -3.93, 1.93], ["Rh", 3.9, -1.93, 1.91], ["Rh", 5.8, -0.03, 1.94], ["Rh", 3.89, -3.85, 3.86], ["Rh", 3.95, -5.79, 5.74], ["Rh", 3.9, -7.64, 7.68], ["Rh", 0.07, 0.01, -0.01]]}, "run_times": ["relaxations with the learned potential PET-MAD, and not DFT, 4 runs (208 atoms): 29 to 39 s each on 4 vCPUs (AMD EPYC, Intel Xeon).", "PBEsol relaxation, in VASP, 4 runs (208 atoms): 1,520 to 6,836 s each on 32 vCPUs (AMD EPYC, Intel Xeon).", "r²SCAN single point with optical matrix elements, in VASP, 6 runs (208 atoms): 2,583 to 7,188 s each on 32 vCPUs (AMD EPYC, Intel Xeon).", "PBEsol single point with optical matrix elements, in VASP, 6 runs (208 atoms): 1,540 to 6,639 s each on 32 vCPUs (AMD EPYC, Intel Xeon).", "LDA single point with optical matrix elements, in VASP, 6 runs (208 atoms): 1,987 to 6,926 s each on 32 vCPUs (AMD EPYC)."]}